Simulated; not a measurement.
{"formula": "Ni7PdSi8", "space_group": "P-1", "property": "surface energy and work function", "of": {"face": "(0 1 0)", "terminations": ["Ni, with Si at 0.17 Å, Si at 0.26 Å, Ni at 0.47 Å, Si at 0.70 Å and Ni at 0.89 Å beneath it as cut", "Si, with Pd at 0.18 Å beneath it as cut"]}, "method": {"name": "r²SCAN on a slab", "program": "dft", "known_error": "In our r²SCAN tests, work functions were 0.2 eV too low on average and up to 0.7 (37 faces of 16 crystals), and five elements' mean surface energies within 21% of measurement; compounds' are untested."}, "notes": ["The slab has no spin, so any moment that Ni would take up at the face is left out.", "The surface stress is rough: in our test on one face of a metal, it went from 0.8 to 1.9 N/m with the mesh and the thickness.", "The slab's two sides differ, so its energy and stress are their means, and any pair of numbers is in the order of the terminations.", "The slab is bare and stoichiometric. A learned potential (PET-OMat) chose its cut and starting positions, from which r²SCAN relaxed it, with its middle held. A reconstruction may have been missed, and no other thickness was tried."], "structure": {"cell": {"a": 7.653, "b": 7.67, "c": 8.481, "alpha": 114.39, "beta": 114.27, "gamma": 94.95}, "sites": [["Ni", "2i", 0.029, 0.3393, 0.3773], ["Ni", "2i", 0.1616, 0.9668, 0.6213], ["Ni", "2i", 0.2247, 0.9147, 0.1267], ["Ni", "2i", 0.2777, 0.5907, 0.8701], ["Ni", "2i", 0.3405, 0.5273, 0.3751], ["Ni", "2i", 0.4137, 0.2195, 0.1277], ["Ni", "2i", 0.4686, 0.1564, 0.6196], ["Pd", "2i", 0.0921, 0.2783, 0.8748], ["Si", "2i", 0.064, 0.6349, 0.382], ["Si", "2i", 0.1118, 0.1894, 0.1309], ["Si", "2i", 0.1414, 0.0673, 0.3821], ["Si", "2i", 0.2111, 0.622, 0.1345], ["Si", "2i", 0.3063, 0.8897, 0.8744], ["Si", "2i", 0.3629, 0.4448, 0.6257], ["Si", "2i", 0.4016, 0.3053, 0.8747], ["Si", "2i", 0.4418, 0.8598, 0.6236]], "relaxed_in": "r²SCAN", "starting_structure": "an ordered model of a disordered alloy, made by putting other elements into a structure from the Materials Project or the Crystallography Open Database and relaxing it with the learned potential PET-OMat", "slab": {"atoms": 64, "thickness_A": 13.3, "surface_cell": {"a": 7.65, "b": 8.48, "gamma": 65.7}}}, "values": {"mean_surface_energy_J_per_m2": 1.81, "work_function_eV": [4.7, 4.79], "mean_tensile_surface_stress_averaged_over_directions_N_per_m": 2.7, "outer_atoms_move_out_from_slab_middle_A": [{"Ni": -0.33}, {"Si": -0.41}]}, "ground_state": {"method": "r²SCAN", "program": "dft", "energy_above_hull_meV_per_atom": 21, "magnetic_order": "none"}, "notes_on_the_results": {"notes": ["The cut breaks 22.0 Ni–Si (2.27 to 2.47 Å), 8.4 Ni–Ni (2.65 to 2.74 Å), 6.8 Si–Si (2.62 to 2.67 Å), 5.1 Pd–Si (2.40 to 2.49 Å) and 1.7 Ni–Pd (2.70 Å) bonds per nm², for the two new faces together.", "Another cut of this face gives 1.84 J/m², as the mean of its two sides.", "Another cut of this face gives 1.86 J/m²."]}, "run_times": {"this_property": ["The learned potential PET-OMat, first guess at the structure, which DFT may not use (32 atoms): 12 s on 4 vCPUs (AMD EPYC).", "The learned potential PET-OMat, screening and relaxations of candidate slabs, 3 runs (at most 112 atoms): from 50 s (1 face) to 3.7 min (14 faces) on 16 vCPUs, summing to 5.4 min.", "r²SCAN relaxation in a fixed cell, 6 runs (cell with vacuum): from 81 s (64 atoms, 25 k-points, 5 steps) to 3.2 min (64 atoms, 25 k-points, 7 steps) on 16 vCPUs (AMD EPYC), summing to 14 min.", "r²SCAN single point, 9 runs: from 1.7 min to 4.7 min (both of those: 64 atoms, 56 k-points, cell with vacuum) on 16 vCPUs (AMD EPYC), summing to 24 min.", "Together these used 11 vCPU-hours.", "These runs were for 6 cuts of its faces together."]}}